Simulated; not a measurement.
{"formula": "FeB", "space_group": "Pnma", "property": "plasma frequency and Fermi velocity", "method": {"name": "r²SCAN", "program": "The DFT code and BoltzTraP2 26.3.1", "known_error": "In our tests on 28 metals, its plasma frequencies missed the measured ones by 13% in the median and were mostly too high, most of all in the magnets Fe and FeSn, at 1.7 and 2.6 times the measured."}, "notes": ["BoltzTraP2 interpolated the bands from 1128 irreducible k-points. The sums over the Fermi surface are at 300 K, without spin–orbit coupling. The plasma frequency is Drude's, unscreened. All electrons are taken to have one mean free path λ, which isn't calculated. Correlations that make electrons heavier are left out.", "These are the figures of the magnetic order that is given, and can change much with that order.", "The remaining notes are on the crystal's structure and ground state.", "A real form can lie above another if it is made at high pressure or temperature. DFT can also misrank two forms, as r²SCAN puts rutile above anatase, and hcp Co above bcc.", "r²SCAN puts the magnetic metals Cr, Fe and Co too low in energy beside many of their compounds, so one that has been made can seem unstable, most of all where that element is among its competing phases.", "r²SCAN can give a metal moments that are too large, or that the real one lacks, and can choose the wrong order."], "caution": "The crystal's structure or ground state is in some doubt; see the notes after the results.", "structure": {"cell": {"a": 5.488, "b": 2.926, "c": 4.05}, "sites": [["Fe", "4c", 0.1806, 0.25, 0.1207], ["B", "4c", 0.0357, 0.25, 0.6156]], "relaxed_in": "r²SCAN", "starting_structure": "a measured one from the Crystallography Open Database"}, "values": {"plasma_frequency_eV": 3.17, "rms_fermi_velocity_1e5_m_per_s": 2.72, "resistivity_times_mean_free_path_1e-16_ohm_m2": 14.7, "lowest_plasma_frequency_eV": 2.27, "highest_plasma_frequency_eV": 3.68, "resistivity_times_mean_free_path_along_best_axis_1e-16_ohm_m2": 11.5, "resistivity_times_mean_free_path_along_worst_axis_1e-16_ohm_m2": 24.3}, "ground_state": {"method": "r²SCAN", "program": "dft", "energy_above_hull_meV_per_atom": 20, "magnetic_order": "antiferromagnetic"}, "notes_on_the_results": {"notes": ["The plasma frequency is 3.68 eV along c, 3.37 along b and 2.27 along a, with a root mean square of 3.17.", "The resistivity times λ is 11.5 × 10⁻¹⁶ Ω m² along c, 13.0 along b and 24.3 along a, with a harmonic mean of 14.7.", "The remaining notes are on the crystal's structure and ground state.", "The crystal lies 20 meV per atom above another structure of this formula, one from the Materials Project in space group Cmcm.", "In its magnetic order, a distortion strains the crystal by up to 0.3% and shifts atoms by up to 0.04 Å, which is averaged out in the structure that is given."]}, "run_times": {"this_property": ["r²SCAN single point with band energies, 6 runs (16 atoms, 648 k-points, spin-polarised): from 83 s (bands at 150 k-points) to 1.9 min (bands at 564 k-points) on 16 vCPUs, summing to 10 min.", "BoltzTraP2, band interpolation and Boltzmann transport, 3 runs (16 atoms): from 5 s (14 bands, 150 irreducible k-points) to 12 s (16 bands, 1,128 irreducible k-points) on 4 vCPUs (AMD EPYC), summing to 23 s.", "Together these used 2.7 vCPU-hours."]}}